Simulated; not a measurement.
{"formula": "FeZrF6", "space_group": "Immm", "property": "magnetic ground state among collinear orders", "method": {"name": "r²SCAN+U (U = 2.5 eV on Fe)", "program": "dft", "known_error": "On oxides and halides with a U in our tests, it told rightly whether a magnet has a net moment or is an antiferromagnet in 158 of 184, missed measured ordered moments by 0.3 μB on average, and gave an order to 10 of 11 that really have none. Its competing phases and elements may have used one too. Put on one zero, their energies agreed within 0.13 meV per atom in nine of ten, but about one magnetic run in fifty ended in another state."}, "notes": ["The moments are spins alone, and a site's is that within a sphere whose radius is about 0.4 of its atom's shortest bond.", "In our tests on five chlorides and bromides, the gap in r²SCAN with a U was up to 1.5 eV too narrow. We have tested no fluoride, whose gap may be several eV too narrow.", "With a U, an order of the d orbitals can distort a crystal far more than it really does."], "caution": "Some of these results are doubtful; see the notes after them.", "values": {"magnetic_order": "antiferromagnetic", "kind_of_order_is_decided_in_this_method": true, "net_moment_μB_per_formula_unit": 0.0, "site_moments_μB": {"Fe": [3.51, -3.51]}, "list_of_orders": [{"order": "the ground state's order (spins opposed in all of the Fe–Fe pairs at 5.68 Å, half at 5.77 Å and none at 5.83 Å)", "energy_meV_per_magnetic_atom": -1.2}, {"order": "spins opposed in none of the Fe–Fe pairs at 5.68 Å, half at 5.77 Å and all at 5.83 Å", "energy_meV_per_magnetic_atom": -1.2}, {"order": "spins opposed in all of the Fe–Fe pairs at 5.68 Å, half at 5.77 Å and all at 5.83 Å", "energy_meV_per_magnetic_atom": -0.2}, {"order": "spins opposed in none of the Fe–Fe pairs at 5.68 Å, all at 5.77 Å and none at 5.83 Å", "energy_meV_per_magnetic_atom": -0.1}, {"order": "parallel spins", "energy_meV_per_magnetic_atom": 0}]}, "structure": {"cell": {"a": 5.681, "b": 5.828, "c": 8.191}, "sites": [["Fe", "2a", 0, 0, 0], ["Zr", "2c", 0.5, 0.5, 0], ["F", "4i", 0, 0, 0.255], ["F", "8n", 0.2492, 0.2553, 0]], "relaxed_in": "r²SCAN+U (U = 2.5 eV on Fe)", "starting_structure": "a calculated one from the Materials Project"}, "ground_state": {"method": "r²SCAN+U", "program": "dft", "energy_above_hull_meV_per_atom": 22}, "notes_on_the_results": {"notes": ["By their coarse meshes of k-points, the list's energies can be several meV off.", "The crystal's relaxation began in space group Fm-3m with 8 atoms in the primitive cell, and didn't keep that symmetry.", "Spins are opposed in all of the Fe–Fe pairs at 5.68 Å and in half at 5.77 Å. The spins form alternating (1 0 −1) layers, 4.7 Å apart. In the usual cubic axes of the undistorted crystal, they are (111) layers.", "This is the lowest state found from six collinear starts. The list's distances and energies, per Fe, are from rougher runs with fewer k-points, on the structure relaxed from parallel spins. With the full k-points, and relaxed only where that promised a gain, this state lies 1.2 meV per Fe below parallel spins. Relaxing this order promised next to no gain, so its structure is the one to which the parallel start relaxed. The list leaves out the state without moments, which lies at +2257.", "The electrons with a U may settle in several states, and this is the lowest that a search found in this cell. The orbitals with a U have less symmetry than the starting structure, and the atoms were free to follow. A run that starts from free atoms' orbitals, with high parallel spins, ends instead in a metal. That lies 140 meV per atom above the lowest state that a search of the orbitals finds, with both on a starting guess that a learned potential had relaxed and DFT hadn't."]}}